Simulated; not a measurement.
{"series": "On bare α-Al₂O₃(0001), one Al atom takes one SCH₃ after another", "what_changes": "their number", "about": "These values are gathered from the members' own records, and the series may have further members that aren't given here. A pair of members is compared in the methods that have both. The methods disagree on it if two put it in opposite orders, each by more than any stated margin, and it's otherwise too close to tell if one is within that margin. Signs are counted likewise. A percentage is null where the mean size is within the margin. Agreement between methods doesn't show that they're right.", "quantities": [{"quantity": "the energy to take up the last ligand from its acid, in eV", "methods_and_checks": ["A model of a step in thermal atomic layer etching. Materials and reagents are varied systematically, so this pair needn't be a known or workable etch. Each value is the energy of its equation's right side less the left, so a large positive one is a very unfavourable step. What isn't in square brackets is a gas. Each gas is the one written molecule, though some would condense or form dimers, as those of Al and Ga do strongly. Plane-wave PAW DFT, with no zero-point terms. Learned potentials proposed the structures, r²SCAN+rVV10 converged them, and any other method is a single point on those. RPBE has no dispersion term, so can put a state that dispersion binds, as it does a large adsorbed molecule, far too high. This sort missed our check against whether acetylacetone etches oxide powders continuously, a little or not at all, which tests only an order. Over 9 cases, the energy of an atom's whole removal from one flat face in r²SCAN+rVV10 put 7 of 20 like pairs (35%) in the measured order, where the mark was 75% and chance gives 50%. So these energies alone don't tell which oxides an acid etches. No other acid was tested. Split afterwards, 4 of 6 pairs of one valence were right, but only 3 of the other 14. The likely reason is that these energies lack the entropy of the gas that is used up, and so favour a metal that takes more ligands. With two or more ligands on the atom, one search alone can miss a far lower form. "], "members": [{"member": "1", "note": "[surface] + CH₃SH → [Al with 1 SCH₃, 1 H].", "r²SCAN+rVV10": -1.55, "HSE06-D3(BJ)": -1.66, "rev-vdW-DF2": -1.42, "RPBE": -0.99, "ωB97M-V": -1.52}, {"member": "2", "note": "[Al with 1 SCH₃, 1 H] + CH₃SH → [Al with 2 SCH₃, 2 H]. With 2 SCH₃, the Al atom has moved 3.0 Å from its site.", "r²SCAN+rVV10": -2.15, "HSE06-D3(BJ)": -2.27, "rev-vdW-DF2": -1.99, "RPBE": -1.32, "ωB97M-V": -2.03}, {"member": "3", "note": "[Al with 2 SCH₃, 2 H] + CH₃SH → [Al with 3 SCH₃, 3 H]. With 2 SCH₃, the Al atom has moved 3.0 Å from its site. With 3 SCH₃, the Al atom has moved 5.6 Å from its site.", "r²SCAN+rVV10": -2.64, "HSE06-D3(BJ)": -2.8, "rev-vdW-DF2": -2.44, "RPBE": -1.7, "ωB97M-V": -2.63}], "agreement": {"margin": 0.03, "all methods but RPBE": {"on_each_member's_sign": {"agree": 3, "disagree": 0}, "on_each_pair's_order": {"agree": 3, "disagree": 0}}, "all methods": {"on_each_member's_sign": {"agree": 3, "disagree": 0}, "on_each_pair's_order": {"agree": 3, "disagree": 0}}, "HSE06-D3(BJ) against r²SCAN+rVV10": {"on_each_member's_sign": {"agree": 3, "disagree": 0}, "on_each_pair's_order": {"agree": 3, "disagree": 0}, "mean_difference": -0.13, "mean_absolute_difference_as_percent_of_the_mean_size": 6.2, "mean_absolute_difference_in_changes_between_members_as_percent_of_their_mean_size": 4.6}, "rev-vdW-DF2 against r²SCAN+rVV10": {"on_each_member's_sign": {"agree": 3, "disagree": 0}, "on_each_pair's_order": {"agree": 3, "disagree": 0}, "mean_difference": 0.163, "mean_absolute_difference_as_percent_of_the_mean_size": 7.7, "mean_absolute_difference_in_changes_between_members_as_percent_of_their_mean_size": 6.4}, "ωB97M-V against r²SCAN+rVV10": {"on_each_member's_sign": {"agree": 3, "disagree": 0}, "on_each_pair's_order": {"agree": 3, "disagree": 0}, "mean_difference": 0.0533, "mean_absolute_difference_as_percent_of_the_mean_size": 2.5, "mean_absolute_difference_in_changes_between_members_as_percent_of_their_mean_size": 10.1}, "RPBE against r²SCAN+rVV10": {"on_each_member's_sign": {"agree": 3, "disagree": 0}, "on_each_pair's_order": {"agree": 3, "disagree": 0}, "mean_difference": 0.777, "mean_absolute_difference_as_percent_of_the_mean_size": 36.8, "mean_absolute_difference_in_changes_between_members_as_percent_of_their_mean_size": 34.9}}}]}